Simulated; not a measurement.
{"formula": "MnSn(BO3)2", "space_group": "R-3", "property": "quasiparticle band gap", "method": {"name": "G₀W₀ from r²SCAN, without phonons or spin–orbit coupling, but for the values that name the coupling", "program": "VASP 6.6.1", "known_error": "In our tests on 16 magnetic insulators of 3d metals, G₀W₀ from r²SCAN missed the measured gap, mostly an optical one, by 0.35 eV on average and by 1.1 at worst, and was usually too narrow."}, "notes": ["The d orbitals of Mn are filled as in the ground state, but neither r²SCAN nor G₀W₀ has a U.", "Whether the gap is direct is judged in the zone of the magnetic cell, which is twice as large as the crystal's primitive cell and folds its bands.", "Excitations within a partly filled d shell can absorb light far below this gap.", "VASP gives the quasiparticle levels, in the ground state's magnetic order, and our own scripts extrapolate them in k-points and basis and interpolate them between k-points.", "The remaining notes are on the crystal's structure and ground state.", "r²SCAN+U can choose the wrong magnetic order, or give one to a crystal that really has none."], "caution": "Some of these results are doubtful; see the notes after them.", "structure": {"cell": {"a": 4.784, "c": 15.337}, "sites": [["Mn", "3a", 0, 0, 0], ["Sn", "3b", 0, 0, 0.5], ["B", "6c", 0, 0, 0.2449], ["O", "18f", 0.0132, 0.2941, 0.2459]], "relaxed_in": "r²SCAN+U (U = 1.7 eV on Mn)", "starting_structure": "a measured one from the Crystallography Open Database"}, "values": {"band_gap_eV": 4.82, "gap_type": "direct, or nearly so", "least_direct_gap_eV": 4.82, "numerical_error_eV": 0.17, "band_gap_with_spin_orbit_eV": 4.83, "band_gap_in_r²SCAN_eV": 2.53, "quasiparticle_weight_at_valence_top": 0.77, "quasiparticle_weight_at_conduction_bottom": 0.83}, "ground_state": {"method": "r²SCAN+U", "program": "our DFT code", "energy_above_hull_meV_per_atom": 0, "band_gap_eV": 3.13, "band_gap_with_spin_orbit_eV": 3.13, "magnetic_order": "antiferromagnetic"}, "notes_on_the_results": {"notes": ["Other k-points, in another valley or along a flat band, lie so near an edge in energy that whether the gap is direct is too close to tell.", "By their charge within the atoms' spheres, the states at the top are 65% Mn d and 25% O p, and those at the bottom 21% O s, 20% Sn s and 13% O p. At the k-points that were calculated, the lowest empty level with 35% or more of its charge in d orbitals lies 1.76 eV above the bottom. It has 37% in them, with most on Mn. In r²SCAN that margin is 1.10 eV. The bands are mixed, so counting d levels from another share moves G₀W₀'s margin, to 2.09 eV from 50%. In these runs r²SCAN's own gap is 2.53 eV. The electrons' permittivity ε∞, in the RPA on r²SCAN's orbitals, is 3.3 on the finest mesh. The quasiparticles' weights Z are 0.77 at the top and 0.83 at the bottom.", "Convergence: meshes of 8 and 12 k-points, with the screening and the empty bands cut off at 100 eV, put the two edge states 4.74 eV apart. Extrapolating the mesh changes that by 0.00 eV, and extrapolating the basis by +0.08 eV. These steps are numerical, and only their sum is G₀W₀'s gap. The basis's effect was found on a coarse mesh, in the chemical cell with parallel spins, with cutoffs of up to 400 eV, and carried to these states by a fit on their orbitals. The gap's numerical error is about ±0.17 eV, mostly from the basis.", "With spin–orbit coupling and the spins along c, the gap is 4.83 eV and the lowest empty d level lies 1.75 eV above the bottom. The shifts are those of like states in self-consistent r²SCAN+U, at the edges' k-points and others near them in energy. That run has a U of 4 eV, starts from the collinear filling of the d orbitals, and tries no other."]}, "run_times": {"this_property": ["Our DFT code, r²SCAN+U single point with band energies (20 atoms, 216 k-points, bands at 5 k-points, spin-polarised): 23 s on 16 vCPUs (Intel Xeon)."]}}